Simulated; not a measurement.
{"material": "Ni(001) on Y₂Si₂O₇(110) (thortveitite structure)", "family": "metal films on oxides and halides", "design": {"metal": "Ni(001)", "substrate": "Y2Si2O7(110)"}, "interface": "Ni(001) on Y₂Si₂O₇(110) (thortveitite structure)", "metal_structure": "fcc", "model": "A clean film on a clean face, at 0 K. It is strained to a common cell with at least six of its atoms to a layer, and never to a smaller one or a multiple of that, even where the two lattices match, so it usually meets the face at many different sites. The work of adhesion is the work to part them, or twice the metal's surface energy if that is less. The contact angle follows from it by the Young–Dupré equation.", "method": "r²SCAN+rVV10 with PAW at 450 eV, in the DFT code. The learned potential PET-MAD searched for the face's reconstruction and the film's placing, and DFT relaxed the lowest that it found, with the ceramic's lower half held and the film's outer layers rigid. There is no dipole correction. Each material's crystal and surface energy, and an insulator's band edges, were calculated once beforehand, and aren't among this design's timed runs.", "check_against_measurements": {"summary": "The work of adhesion was compared with published wetting, mostly read at second hand (Harding 1970, Ogino 1973, Li 1992, Gladkikh 2015, and others). Nearly all is of liquid drops, whose works were divided by 0.78, the median ratio of the liquids' measured tensions to the calculated surface energies. On 46 pairs, changes were 0.73 J/m² off, against 0.84 for predicting none, but changes of substrate alone were no better than predicting none, and Fe, Co and Ni on silica came out about 1 J/m² too low. So the least change is supported only for a change of metal. A single contact angle, fitted to all pairs, does better, at 0.60. Pairs that reacted in the laboratory were left out, though some are allowed here, such as Ti on MgO. The angle was not scored, and the height and the barrier are unchecked. Three pairs that were found later, on Y₂O₃ and BaTiO₃, were missed by 0.4 to 0.6 J/m², and leave those figures nearly as they are. Only 16 of the listed crystals were compared, so the rest are unchecked, as are films of Sb, Bi and compounds.", "properties": {"work of adhesion": {"bar": "missed, with an error in a change of 0.73 J/m² where at most 0.45 was allowed, and 73% of signs right where 80% were needed", "least_change_taken_as_resolved": "0.8 J/m²"}}, "failed": {"a work of adhesion's change between two substrates": "an error in a change of 0.68 J/m², against a bar of 0.45 and 0.60 for predicting no change"}}, "warnings": ["The pair was screened for reactions by a potential with no spin, which can miss this metal's."], "work_of_adhesion_J_per_m2": 1.34, "work_to_part_J_per_m2": 1.34, "work_to_part_before_sides_relax_J_per_m2": 1.75, "work_to_part_by_PET_MAD_J_per_m2": 1.03, "given_back_as_sides_relax_J_per_m2": {"film": 0.15, "ceramic": 0.25}, "contact_angle_degrees": 123, "metal_surface_energy_J_per_m2": 2.91, "ceramic_surface_energy_mean_of_both_faces_J_per_m2": 1.31, "first_layer_above_highest_ceramic_atom_angstrom": 1.93, "first_layer_to_nearest_ceramic_atom": {"Ni–O": {"least_angstrom": 1.96, "mean_angstrom": 2.57, "film_atoms": 13, "film_atoms_near_the_least": 6, "near_means_within_angstrom": 0.35}, "Ni–Y": {"least_angstrom": 2.79, "mean_angstrom": 3.16, "film_atoms": 13, "film_atoms_near_the_least": 7, "near_means_within_angstrom": 0.35}, "Ni–Si": {"least_angstrom": 2.91, "mean_angstrom": 3.63, "film_atoms": 13, "film_atoms_near_the_least": 4, "near_means_within_angstrom": 0.35}}, "in_the_top_angstrom_of_a_cell_of_the_bare_face": "2 O, 1 Y and 1 Si", "area_angstrom2": 79.3, "film_principal_strains": [0.0396, -0.0232], "angle_as_laid_between_film_shortest_in_plane_bond_and_face_shortest_repeat_degrees": 32.7, "k_mesh": [5, 2, 1], "electron_barrier_with_HSE06_edges_eV": 2.57, "ceramic_HSE06_gap_on_its_mesh_eV": 6.62, "barrier_range_over_the_middle_atoms_eV": 0.45, "barrier_definition": "The bulk's HSE06 conduction edge, lined up on the electrostatic potential at the slab's middle atoms, less the slab's r²SCAN+rVV10 Fermi level. The range is the span of those atoms' line-ups. That span is between single sites of a thin, relaxed slab, and isn't the mean's error. In 173 test designs the innermost atoms alone moved the mean by at most about 0.25 eV.", "bulk_HSE06_and_r2SCAN_edges_seconds_on_16_CPUs": 20, "crystals": ["Y₂Si₂O₇ is indexed in C2/m, with a = 6.875 Å, b = 8.963 Å, c = 4.717 Å, β = 101.7°, as DFT relaxed it. It started from the Crystallography Open Database's entry 2013549, which PET-MAD relaxed first."], "structure_relaxed_by_PET_MAD": {"cell_angstrom": [[-0.699, 5.605, 0.0], [-14.151, 0.0, 0.0], [0.0, 0.0, 27.747]], "elements": ["O", "O", "O", "O", "O", "O", "Y", "Y", "Y", "Si", "Si", "Si", "O", "O", "O", "O", "O", "O", "O", "O", "O", "Si", "Si", "Si", "Y", "Y", "Y", "O", "O", "O", "O", "O", "O", "O", "O", "O", "O", "O", "O", "Y", "Y", "Y", "Si", "Si", "Si", "O", "O", "O", "O", "O", "O", "O", "O", "O", "Si", "Si", "Si", "Y", "Y", "Y", "O", "O", "O", "O", "O", "O", "Ni", "Ni", "Ni", "Ni", "Ni", "Ni", "Ni", "Ni", "Ni", "Ni", "Ni", "Ni", "Ni", "Ni", "Ni", "Ni", "Ni", "Ni", "Ni", "Ni", "Ni", "Ni", "Ni", "Ni", "Ni", "Ni", "Ni", "Ni", "Ni", "Ni", "Ni", "Ni", "Ni", "Ni", "Ni", "Ni", "Ni", "Ni", "Ni", "Ni", "Ni", "Ni", "Ni", "Ni", "Ni", "Ni", "Ni", "Ni", "Ni", "Ni", "Ni", "Ni"], "positions_angstrom": [[-7.64, 3.027, 5.726], [-2.923, 3.027, 5.726], [-12.356, 3.027, 5.726], [-4.449, 0.73, 5.5], [-13.883, 0.73, 5.5], [-9.166, 0.73, 5.5], [-6.667, 4.925, 6.073], [-1.95, 4.925, 6.073], [-11.384, 4.925, 6.073], [-8.317, 1.747, 6.428], [-3.6, 1.747, 6.428], [-13.034, 1.747, 6.428], [-7.196, 0.748, 7.148], [-2.479, 0.748, 7.148], [-11.913, 0.748, 7.148], [-9.236, 2.3, 7.691], [-4.519, 2.3, 7.691], [-13.953, 2.3, 7.691], [-6.013, 4.511, 8.093], [-1.296, 4.511, 8.093], [-10.73, 4.511, 8.093], [-5.144, 3.315, 8.805], [-0.427, 3.315, 8.805], [-9.861, 3.315, 8.805], [-6.802, 0.303, 9.303], [-2.085, 0.303, 9.303], [-11.519, 0.303, 9.303], [-8.688, 4.018, 9.692], [-3.972, 4.018, 9.692], [-13.405, 4.018, 9.692], [-6.093, 2.366, 9.723], [-1.376, 2.366, 9.723], [-10.81, 2.366, 9.723], [-8.222, 1.025, 11.024], [-3.485, 1.033, 10.951], [-12.932, 1.024, 10.897], [-6.337, 5.012, 11.032], [-1.637, 5.017, 11.046], [-11.061, 5.0, 11.021], [-7.501, 3.116, 11.396], [-2.8, 3.124, 11.398], [-12.25, 3.11, 11.341], [-9.152, 0.015, 11.902], [-4.425, 0.077, 11.877], [-13.857, 0.087, 11.853], [-8.958, 4.444, 12.604], [-4.241, 4.536, 12.641], [-13.665, 4.54, 12.589], [-5.089, 1.095, 12.971], [-0.316, 1.148, 12.94], [-9.844, 0.849, 13.135], [-6.937, 2.859, 13.587], [-2.145, 2.912, 13.574], [-11.556, 2.86, 13.454], [-5.908, 1.756, 14.219], [-1.099, 1.822, 14.205], [-10.7, 1.705, 14.227], [-8.31, 4.184, 14.743], [-3.486, 4.264, 14.753], [-12.857, 4.229, 14.635], [-9.677, 2.448, 15.235], [-4.824, 2.521, 15.145], [-0.027, 2.602, 15.132], [-6.715, 0.596, 15.016], [-1.835, 0.669, 15.067], [-11.706, 0.712, 15.021], [-4.72, 2.194, 17.025], [-3.449, -0.072, 17.262], [-2.718, 3.473, 17.285], [-8.1, 3.065, 17.276], [-6.808, 0.795, 16.968], [-6.126, 4.304, 17.186], [-10.072, 1.811, 17.055], [-9.529, 5.143, 17.241], [-13.594, 2.594, 16.987], [-12.119, 0.452, 16.947], [-11.52, 3.911, 17.2], [-15.639, 1.173, 16.992], [-14.886, 4.729, 17.155], [-4.452, 3.854, 18.855], [-3.089, 1.713, 18.812], [-1.702, -0.41, 18.85], [-7.8, 4.772, 18.84], [-6.424, 2.539, 18.793], [-5.13, 0.473, 18.788], [-9.846, 3.438, 18.855], [-8.448, 1.28, 18.81], [-13.208, 4.329, 18.777], [-11.882, 2.162, 18.75], [-10.528, 0.087, 18.786], [-15.174, 2.944, 18.793], [-13.838, 0.859, 18.736], [-4.768, 2.155, 20.514], [-3.41, -0.001, 20.514], [-2.752, 3.448, 20.514], [-8.141, 3.017, 20.514], [-6.784, 0.862, 20.514], [-6.126, 4.311, 20.514], [-10.157, 1.724, 20.514], [-9.499, 5.173, 20.514], [-13.53, 2.586, 20.514], [-12.172, 0.43, 20.514], [-11.514, 3.88, 20.514], [-15.546, 1.293, 20.514], [-14.887, 4.742, 20.514], [-4.439, 3.88, 22.247], [-3.081, 1.724, 22.247], [-1.724, -0.432, 22.247], [-7.812, 4.742, 22.247], [-6.454, 2.586, 22.247], [-5.097, 0.431, 22.247], [-9.828, 3.448, 22.247], [-8.47, 1.293, 22.247], [-13.201, 4.311, 22.247], [-11.843, 2.155, 22.247], [-10.486, -0.0, 22.247], [-15.216, 3.017, 22.247], [-13.859, 0.862, 22.247]]}, "structure_relaxed_by_DFT": {"cell_angstrom": [[-0.699, 5.605, 0.0], [-14.151, 0.0, 0.0], [0.0, 0.0, 27.747]], "elements": ["O", "O", "O", "O", "O", "O", "Y", "Y", "Y", "Si", "Si", "Si", "O", "O", "O", "O", "O", "O", "O", "O", "O", "Si", "Si", "Si", "Y", "Y", "Y", "O", "O", "O", "O", "O", "O", "O", "O", "O", "O", "O", "O", "Y", "Y", "Y", "Si", "Si", "Si", "O", "O", "O", "O", "O", "O", "O", "O", "O", "Si", "Si", "Si", "Y", "Y", "Y", "O", "O", "O", "O", "O", "O", "Ni", "Ni", "Ni", "Ni", "Ni", "Ni", "Ni", "Ni", "Ni", "Ni", "Ni", "Ni", "Ni", "Ni", "Ni", "Ni", "Ni", "Ni", "Ni", "Ni", "Ni", "Ni", "Ni", "Ni", "Ni", "Ni", "Ni", "Ni", "Ni", "Ni", "Ni", "Ni", "Ni", "Ni", "Ni", "Ni", "Ni", "Ni", "Ni", "Ni", "Ni", "Ni", "Ni", "Ni", "Ni", "Ni", "Ni", "Ni", "Ni", "Ni", "Ni", "Ni"], "positions_angstrom": [[-7.64, 3.027, 5.726], [-2.923, 3.027, 5.726], [-12.356, 3.027, 5.726], [-4.449, 0.73, 5.5], [-13.883, 0.73, 5.5], [-9.166, 0.73, 5.5], [-6.667, 4.925, 6.073], [-1.95, 4.925, 6.073], [-11.384, 4.925, 6.073], [-8.317, 1.747, 6.428], [-3.6, 1.747, 6.428], [-13.034, 1.747, 6.428], [-7.196, 0.748, 7.148], [-2.479, 0.748, 7.148], [-11.913, 0.748, 7.148], [-9.236, 2.3, 7.691], [-4.519, 2.3, 7.691], [-13.953, 2.3, 7.691], [-6.013, 4.511, 8.093], [-1.296, 4.511, 8.093], [-10.73, 4.511, 8.093], [-5.144, 3.315, 8.805], [-0.427, 3.315, 8.805], [-9.861, 3.315, 8.805], [-6.802, 0.303, 9.303], [-2.085, 0.303, 9.303], [-11.519, 0.303, 9.303], [-8.688, 4.018, 9.692], [-3.972, 4.018, 9.692], [-13.405, 4.018, 9.692], [-6.093, 2.366, 9.723], [-1.376, 2.366, 9.723], [-10.81, 2.366, 9.723], [-8.24, 1.025, 10.989], [-3.492, 1.035, 10.896], [-12.94, 1.019, 10.841], [-6.344, 5.017, 11.022], [-1.65, 5.022, 11.048], [-11.072, 4.988, 10.998], [-7.505, 3.112, 11.393], [-2.813, 3.122, 11.401], [-12.269, 3.101, 11.341], [-9.166, 0.014, 11.874], [-4.433, 0.105, 11.849], [-13.859, 0.106, 11.828], [-8.967, 4.45, 12.571], [-4.254, 4.574, 12.631], [-13.674, 4.564, 12.577], [-5.089, 1.196, 12.883], [-0.284, 1.244, 12.864], [-9.868, 0.848, 13.099], [-6.984, 2.858, 13.569], [-2.186, 2.886, 13.562], [-11.546, 2.885, 13.432], [-5.916, 1.773, 14.171], [-1.082, 1.833, 14.166], [-10.701, 1.714, 14.199], [-8.341, 4.202, 14.712], [-3.494, 4.263, 14.732], [-12.84, 4.256, 14.617], [-9.662, 2.437, 15.197], [-4.867, 2.56, 15.11], [-0.047, 2.652, 15.101], [-6.67, 0.571, 14.949], [-1.745, 0.619, 15.002], [-11.723, 0.746, 14.996], [-4.68, 2.15, 17.018], [-3.44, -0.071, 17.271], [-2.724, 3.475, 17.294], [-8.099, 3.065, 17.273], [-6.829, 0.795, 16.952], [-6.12, 4.3, 17.21], [-10.065, 1.772, 17.052], [-9.528, 5.137, 17.246], [-13.563, 2.614, 17.003], [-12.15, 0.43, 16.97], [-11.518, 3.896, 17.216], [-15.652, 1.214, 16.979], [-14.888, 4.739, 17.203], [-4.444, 3.845, 18.856], [-3.084, 1.709, 18.829], [-1.71, -0.405, 18.851], [-7.805, 4.768, 18.838], [-6.417, 2.532, 18.796], [-5.128, 0.465, 18.8], [-9.833, 3.428, 18.851], [-8.443, 1.281, 18.821], [-13.201, 4.323, 18.794], [-11.862, 2.152, 18.772], [-10.516, 0.072, 18.8], [-15.177, 2.945, 18.801], [-13.845, 0.868, 18.763], [-4.765, 2.151, 20.554], [-3.407, -0.005, 20.554], [-2.749, 3.444, 20.554], [-8.138, 3.013, 20.554], [-6.78, 0.857, 20.554], [-6.122, 4.306, 20.554], [-10.153, 1.72, 20.554], [-9.495, 5.169, 20.554], [-13.526, 2.582, 20.554], [-12.169, 0.426, 20.554], [-11.511, 3.875, 20.554], [-15.542, 1.288, 20.554], [-14.884, 4.738, 20.554], [-4.436, 3.875, 22.287], [-3.078, 1.72, 22.287], [-1.72, -0.436, 22.287], [-7.809, 4.738, 22.287], [-6.451, 2.582, 22.287], [-5.094, 0.426, 22.287], [-9.824, 3.444, 22.287], [-8.467, 1.288, 22.287], [-13.197, 4.306, 22.287], [-11.84, 2.151, 22.287], [-10.482, -0.005, 22.287], [-15.213, 3.013, 22.287], [-13.856, 0.857, 22.287]]}, "run_times": ["search of a film's placings with PET-MAD (118 atoms): 115 s on 16 vCPUs (AMD EPYC).", "r²SCAN+rVV10 relaxation of a slab (118 atoms): 218 s on 60 vCPUs (AMD EPYC).", "r²SCAN+rVV10 relaxation of a slab, 4 runs (52 to 66 atoms): 64 to 1,017 s each on 16 vCPUs (AMD EPYC, Intel Xeon).", "r²SCAN+rVV10 levels of a slab (118 atoms): 128 s on 60 vCPUs (Intel Xeon)."]}